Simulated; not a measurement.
{"formula": "CrSbS4", "space_group": "C2/m", "property": "band gap", "method": {"name": "HSE06, without phonons or spin–orbit coupling, but for the values that name the coupling", "program": "dft", "known_error": "In our tests on 44 magnetic insulators of 3d metals, HSE06 missed the measured gap, mostly an edge of absorption, by 0.7 eV on average, and was usually too wide."}, "notes": ["Whether the gap is direct is judged in the zone of the magnetic cell, which is twice as large as the crystal's primitive cell and folds its bands.", "HSE06 can open a false gap in a magnetic chalcogenide, pnictide or intermetallic compound of V, Cr, Fe, Co or Ni that is really a metal, or make a real gap far too wide: in one of our tests three times the measured one.", "That is with the moments along c, and is only an estimate, since a magnet's band edges may be other states in the two methods.", "The remaining notes are on the crystal's structure and ground state.", "r²SCAN+rVV10 can choose the wrong magnetic order, or give one to a crystal that really has none."], "values": {"band_gap_eV": 0.89, "gap_type": "indirect", "least_direct_gap_eV": 1.31, "band_gap_with_spin_orbit_eV": 0.89}, "structure": {"cell": {"a": 13.066, "b": 3.55, "c": 6.092, "beta": 116.8}, "sites": [["Cr", "2a", 0, 0, 0], ["Sb", "2d", 0, 0.5, 0.5], ["S", "4i", 0.1233, 0, 0.8015], ["S", "4i", 0.3851, 0, 0.7304]], "relaxed_in": "r²SCAN+rVV10", "starting_structure": "a calculated one from the Open Quantum Materials Database"}, "ground_state": {"method": "r²SCAN+rVV10", "program": "dft", "energy_above_hull_meV_per_atom": 19, "band_gap_eV": 0.54, "band_gap_with_spin_orbit_eV": 0.53, "magnetic_order": "antiferromagnetic"}, "notes_on_the_results": {"notes": ["Spin–orbit coupling doesn't change the gap in r²SCAN+rVV10 on this structure, and so is taken not to change HSE06's."]}, "run_times": {"this_property": ["HSE06 single point with band energies, 2 runs (12 atoms, 36 k-points, bands at 4 k-points, spin-polarised): 28 to 32 s each on 16 vCPUs (AMD EPYC).", "PBEsol+U single point, 6 runs (12 atoms, 15 k-points, spin-polarised): 6 to 9 s each on 4 vCPUs (AMD EPYC), summing to 44 s.", "PBEsol+U search for the lowest filling of the orbitals (12 atoms, 15 k-points, spin-polarised, light settings): 7 s on 4 vCPUs (AMD EPYC).", "Together these used 19 vCPU-minutes."]}}